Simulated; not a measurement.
{"conductor": "Mo (bcc)", "boundary": "Σ9 (221)[1-10] symmetric tilt boundary", "disorientation_deg": 38.9, "series": ["The resistance of grain boundaries in Mo (bcc): symmetric tilt about [1-10]", "The resistance of grain boundaries in Mo (bcc): the misorientation of the (114) twin, on other planes through [1-10]", "The resistance of the Σ9 (221)[1-10] symmetric tilt boundary in cubic conductors"], "method": "Landauer transmission at zero bias between two semi-infinite perfect crystals, from plane-wave PAW DFT in our DFT code, in r²SCAN, PBEsol and LAK (the meta-GGA of Lebeda, Aschebrock and Kümmel), all on one structure. The junction's potential comes from a slab of 95 atoms, with about 15 Å or more of each crystal, k-points that span 38 Å or more, a Gaussian smearing of 0.1 eV and no search for lower electronic states. The program then solved that slab again with Fermi–Dirac occupations at 300 K, on k-points that it chose for an error of 1% in the resistance (357 inequivalent ones in r²SCAN, where the table of runs counts the first run's). Each crystal's potential comes from a bulk run of its own. The plane waves fade out smoothly around 450 eV in r²SCAN, 300 eV in PBEsol and 570 eV in LAK. The conductance per area, G, is averaged over the electrons' energies at 300 K, with the atoms at rest, and is summed over 460 inequivalent k-points in r²SCAN, which the program refined. With G₁ and G₂ the perfect crystals' ballistic conductances, the specific resistance is 1/G − (1/G₁ + 1/G₂)/2, a formula that takes the arriving electrons' directions to be randomised. 1 fΩ m² is 10⁻¹⁵ Ω m².", "structure_found_by": "The clean boundary is flat, ordered and at 0 K. 2,427 trials on interatomic potentials, ranked by the learned potential PET-MAD, proposed its forms. r²SCAN relaxed the best in a periodic bicrystal, whose boundaries are about 13 Å apart, and this is the lowest that ended soundly, or the simplest that ties with it. It was then set between two perfect crystals at r²SCAN's lattice, which were held at the offset of that bicrystal's grains, and r²SCAN relaxed the 20 Å between them again, in a slab with about 7 Å or more of each.", "tests": "On 15 ordered grain boundaries in 11 conductors, 25 Å of each crystal in the slab changed the resistance by at most 0.5%. Relaxing a region about 10 Å thicker around each of those boundaries changed its resistance by at most 2%. As a second code, SIESTA with TBtrans repeated 200 of our smaller ordered boundaries in PBEsol, on the same structures and by the same formula. Of those, 95 had a guest, and 183 were drawn at random. It gave no result on 2 more. Our DFT code's whole resistance differed from SIESTA's by a median 1.3%, and by at most 20%.", "lab_check": "This method missed its lab check. As a share of what measured polycrystals show for each boundary crossed, which is itself uncertain by up to twofold, the median resistance of clean coincidence boundaries was about 90% in Al, 20% in Cu and 20% in Ni. Against less certain measurements it was about 50% in Au and 80% in Mo. Aluminium's coherent twin resisted 9 times as much as in its one measurement, in each of two programs. Earlier studies by this method missed too, as real boundaries in bulk metals resisted more than the calculated ones.", "doubts": ["Some of these results are doubtful; see the notes after them."], "results": {"r²SCAN": {"specific_resistance_fOhm_m2": 0.892, "conductance_per_fOhm_m2": 0.579, "perfect_crystal's_ballistic_conductance_per_fOhm_m2": 1.2, "percent_of_channels_reflected": 51.6, "program's_estimate_of_the_k_sum's_error_in_the_conductance_percent": 0.8}, "PBEsol": {"specific_resistance_fOhm_m2": 0.845, "conductance_per_fOhm_m2": 0.605, "perfect_crystal's_ballistic_conductance_per_fOhm_m2": 1.24, "percent_of_channels_reflected": 51.1, "program's_estimate_of_the_k_sum's_error_in_the_conductance_percent": 0.8}, "LAK": {"specific_resistance_fOhm_m2": 0.943, "conductance_per_fOhm_m2": 0.5518, "perfect_crystal's_ballistic_conductance_per_fOhm_m2": 1.15, "percent_of_channels_reflected": 52.0, "program's_estimate_of_the_k_sum's_error_in_the_conductance_percent": 0.7}}, "range_across_methods_as_percent_of_their_mean": 11.0, "resistivity_that_one_such_boundary_across_a_line_every_10_nm_would_add_uOhm_cm": {"r²SCAN": 8.92, "PBEsol": 8.45, "LAK": 9.43}, "copper_calculated_likewise": {"boundary": "Σ5 (210)[001] symmetric tilt boundary", "specific_resistance_fOhm_m2": {"r²SCAN": 0.142, "PBEsol": 0.14, "LAK": 0.146}, "this_boundary's_over_that": {"r²SCAN": 6.3, "PBEsol": 6.0, "LAK": 6.5}}, "the_boundary": {"about": "In r²SCAN, for the clean boundary in the periodic bicrystal. A bond joins atoms within 3.8 Å. An atom is disturbed if its neighbours lie, as a root mean square, over a tenth of the shortest bond from their places in either grain.", "lattice_constants_A": [3.151, 3.151, 3.151], "energy_J_m2": 2.258, "excess_volume_A3_per_A2": 0.25, "repeat's_area_A2": 29.8, "the_boundary's_plane_is": "no mirror or glide plane", "disturbed_atoms_per_nm2": 33.6, "net_bonds_missing_per_nm2": 13.4, "shortest_distances_A": {"bicrystal": {"Mo–Mo": 2.41}, "bulk": {"Mo–Mo": 2.73}}}, "its_electrons": {"method": "r²SCAN", "percent_reflected_at_0.15_eV_below_the_Fermi_level_at_it_and_0.15_eV_above": [49, 52, 54], "least_and_most_Bader_charge_e": {"between_the_crystals": {"Mo": [-0.22, 0.14]}, "in_the_lower_crystal": {"Mo": 0.01}}}, "structure": {"repeat_in_the_plane_A": [[4.4559, 0.0, 0.0], [2.2279, 6.6838, 0.0]], "lower_crystal": {"fills_the_heights_below_A": 3.034, "vectors_A": [[-4.4559, 0.0, 0.0], [-2.2279, -6.6838, 0.0], [-2.2279, -1.4853, 0.5251]], "atoms_A": [["Mo", 2.228, 1.365, 6.448]]}, "atoms_between_A": [["Mo", 4.456, 3.589, 3.299], ["Mo", 2.228, 2.11, 3.825], ["Mo", 4.456, 0.623, 4.346], ["Mo", 4.456, 5.827, 4.869], ["Mo", 2.228, 4.34, 5.398], ["Mo", 4.456, 2.854, 5.924], ["Mo", 2.228, 1.366, 6.438], ["Mo", 2.228, 6.563, 6.976], ["Mo", 4.456, 5.081, 7.499], ["Mo", 2.228, 3.587, 8.02], ["Mo", 4.456, 2.112, 8.533], ["Mo", 2.228, 0.615, 9.084], ["Mo", 2.228, 5.82, 9.593], ["Mo", 4.456, 4.343, 10.161], ["Mo", 2.228, 2.857, 10.64], ["Mo", 4.456, 1.426, 11.05], ["Mo", 4.456, 6.493, 11.777], ["Mo", 2.228, 5.023, 12.074], ["Mo", 4.456, 0.824, 13.383], ["Mo", 2.228, 2.333, 13.409], ["Mo", 4.456, 3.845, 13.812], ["Mo", 2.228, 5.252, 14.639], ["Mo", 2.228, 0.074, 15.137], ["Mo", 4.456, 1.641, 15.697], ["Mo", 2.228, 3.092, 16.108], ["Mo", 4.456, 4.573, 16.666], ["Mo", 2.228, 6.039, 17.226], ["Mo", 2.228, 0.86, 17.734], ["Mo", 4.456, 2.352, 18.248], ["Mo", 2.228, 3.833, 18.782], ["Mo", 4.456, 5.319, 19.309], ["Mo", 4.456, 0.126, 19.83], ["Mo", 2.228, 1.613, 20.358], ["Mo", 4.456, 3.095, 20.882], ["Mo", 2.228, 4.579, 21.408], ["Mo", 4.456, 6.066, 21.926], ["Mo", 4.456, 0.859, 22.457]], "upper_crystal": {"fills_the_heights_above_A": 22.717, "vectors_A": [[4.4559, 0.0, 0.0], [2.2279, 6.6838, 0.0], [2.2279, 1.4853, 0.5251]], "atoms_A": [["Mo", 4.456, 5.319, 19.304]]}}, "notes_on_the_results": {"doubts": ["In the transmission's longer slab r²SCAN leaves a force of 0.11 eV/Å on a relaxed atom."]}, "run_times": ["r²SCAN relaxation between two leads, in our DFT code (63 atoms): 13 s on one H200.", "r²SCAN transmission in our DFT code (95 atoms): 380 s on one H200.", "PBEsol transmission in our DFT code (95 atoms): 242 s on one H200.", "LAK transmission in our DFT code (95 atoms): 509 s on one H200."]}